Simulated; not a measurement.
{"formula": "Li3Ni2OsO6", "space_group": "C2/m", "property": "band gap and magnetic moments under pressure", "method": {"name": "r²SCAN+U (U = 2.4 eV on Ni), from cells of slightly less and more volume with the shape and atoms relaxed, at 0 K", "program": "dft", "known_error": "In our tests of r²SCAN on nine mostly stiff crystals without moments, the gap's dE/d ln V was on average 1.0 eV from the measured one and its dE/dP 7 meV per GPa, though a soft crystal's error per GPa can be many times that, and those tests say nothing of a magnet's slopes."}, "notes": ["The slopes leave out spin–orbit coupling, which can change them.", "The remaining notes are on the crystal's structure and ground state.", "With spin–orbit coupling a gap in r²SCAN+U is usually too narrow, so it needn't be nearer the real one than the gap without.", "The magnetic orders were compared without spin–orbit coupling, which is strong on Os, and can change which is lowest.", "r²SCAN+U can choose the wrong magnetic order, or give one to a crystal that really has none."], "caution": "Some of these results are doubtful; see the notes after them.", "values": {"gap_slope_with_pressure_meV_per_GPa": -5.1, "gap_slope_with_log_volume_eV": 0.62, "least_direct_gap_slope_with_log_volume_eV": 0.67, "log_moment_slope_with_log_volume": 0.16, "hydrostatic_bulk_modulus_GPa": 122}, "structure": {"cell": {"a": 5.156, "b": 8.912, "c": 5.083, "beta": 109.95}, "sites": [["Li", "2a", 0, 0, 0], ["Li", "4g", 0, 0.3294, 0], ["Ni", "4h", 0, 0.1666, 0.5], ["Os", "2d", 0, 0.5, 0.5], ["O", "4i", 0.2587, 0, 0.7288], ["O", "8j", 0.2369, 0.3409, 0.733]], "relaxed_in": "r²SCAN+U (U = 2.4 eV on Ni)", "starting_structure": "a calculated one from the Alexandria database"}, "ground_state": {"method": "r²SCAN+U", "program": "dft", "energy_above_hull_meV_per_atom": 1, "band_gap_eV": 1.37, "band_gap_with_spin_orbit_eV": 1.21, "magnetic_order": "antiferromagnetic"}, "notes_on_the_results": {"notes": ["With 2% less and more volume (steps of 0.02 in ln V), and the shape and atoms relaxed, in the same magnetic order, the pressure changes by +2.54 and −2.32 GPa, which is a bulk modulus of 122 GPa. Each 1% of volume changes a by 0.26%, b by 0.26% and c by 0.46%, and the angles too.", "The r²SCAN+U gap changes by −14 meV when squeezed and by +11 meV when stretched, so dE/d ln V is 0.62 eV and dE/dP is −5.1 meV per GPa.", "The least direct gap changes by −14 meV when squeezed and by +12 meV when stretched, so its dE/d ln V is 0.67 eV and its dE/dP is −5.5 meV per GPa.", "The integral of the spin density's size, which is 0.50 μB per atom, changes by −0.33% when squeezed and by +0.32% when stretched, so d ln m/d ln V is 0.16.", "A slope of under 1 eV in the volume is within the method's error, so even its sign is unsure.", "The remaining notes are on the crystal's structure and ground state.", "The crystal has moments on Os, which has no U, and in our tests on such compounds the gap in r²SCAN+U was typically a third of HSE06's."]}, "run_times": {"this_property": ["r²SCAN+U relaxation in a fixed cell, 7 runs (24 atoms, 196 k-points, spin-polarised): from 23 s (3 steps) to 60 s (5 steps) on 16 vCPUs (Intel Xeon), summing to 4.7 min.", "r²SCAN+U single point with band energies, 3 runs (24 atoms, 196 k-points, bands at 56 k-points, spin-polarised): 21 to 35 s each on 16 vCPUs (Intel Xeon), summing to 80 s.", "Together these used 96 vCPU-minutes."]}}